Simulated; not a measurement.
{"formula": "YSc2Ni", "space_group": "Cmcm", "property": "magnetic ground state among collinear orders", "method": {"name": "r²SCAN", "program": "dft", "known_error": "On metals with no moment on V to Ni or in an f shell in our tests, it told rightly whether a magnet has a net moment or is an antiferromagnet in 4 of 7, gave moments to 7 of 18 that have no magnetic order, and made weak magnets' moments several times too large. Its competing phases and elements may have used any of our builds. Put on one zero, their energies agreed within 0.13 meV per atom in nine of ten, but about one magnetic run in fifty ended in another state."}, "notes": ["The moments are spins alone, and a site's is that within a sphere whose radius is about 0.4 of its atom's shortest bond.", "The polarisation is averaged over about 0.1 eV.", "r²SCAN can give a metal moments that are too large, or that the real one lacks, and can choose the wrong order."], "caution": "Some of these results are doubtful; see the notes after them.", "values": {"magnetic_order": "ferromagnetic", "kind_of_order_is_decided_in_this_method": false, "net_moment_μB_per_formula_unit": 1.13, "magnetisation_T": 0.14, "site_moments_μB": {"Y": 0.14, "Sc": 0.13, "Ni": 0.08}, "spin_polarisation_at_fermi_level_percent": 19, "list_of_orders": [{"order": "parallel spins", "energy_meV_per_magnetic_atom": 0}, {"order": "no moments", "energy_meV_per_magnetic_atom": 25}]}, "structure": {"cell": {"a": 3.443, "b": 11.646, "c": 9.051}, "sites": [["Y", "4c", 0, 0.0715, 0.25], ["Sc", "8f", 0, 0.3561, 0.071], ["Ni", "4c", 0, 0.7626, 0.25]], "relaxed_in": "r²SCAN", "starting_structure": "a calculated one from the Alexandria database"}, "ground_state": {"method": "r²SCAN", "program": "dft", "energy_above_hull_meV_per_atom": 41}, "notes_on_the_results": {"notes": ["A rougher run with slight opposed spins ended close enough in energy to parallel spins that those may not be the lowest, so the kind of order isn't decided.", "By their coarse meshes of k-points, the list's energies can be several meV off.", "Another structure of this formula, one from Alexandria in space group Pnma, lies 18 meV per atom below the crystal.", "This is the lowest state found from eight collinear starts. The list's distances and energies, per Y or Sc or Ni atom, are from rougher runs with fewer k-points, on the structure relaxed from parallel spins. With the two compared states relaxed and with the full k-points, the best other state lies 20 meV per Y or Sc or Ni atom higher. One rougher run, whose opposed spins are slight within the atomic spheres, ended 6.9 meV per Y or Sc or Ni atom above parallel spins, and isn't counted among the other states. So parallel spins may lead by less or not at all."]}}